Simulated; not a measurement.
{"material": "amorphous Ca₀.₉Al₀.₁O₁.₀₅ on GaAs", "family": "amorphous insulators on silicon, germanium and other cubic channels", "design": {"channel": "GaAs", "host": "Ca", "guest": "Al", "share": 0.1, "nitrogen": 0}, "what": "one periodic stack of amorphous Ca₀.₉Al₀.₁O₁.₀₅ and GaAs(001), with two interfaces", "formula": "Al8Ca67Ga48As40O91", "method": "A stack is periodic, with two abrupt interfaces on GaAs(001), and has no native oxide, interlayer, hydrogen or fixed charge. Both of the channel's faces end in Ga. The insulator has just enough extra anions to take the electrons of the faces' cut bonds. The insulator was melted and quenched between the faces by the learned potential PET-MAD, with every mass set to 25 u, under restraints that keep the channel whole, its back bonds free of anions, the anions apart and the film unpolarised. Then r²SCAN relaxed it for up to about eight steps at one k-point, with the channel's inner planes held, and lined up the two sides by the potentials at their atoms. The insulator's edges are medians over 6 cells of the glass alone, which PET-MAD quenched and r²SCAN relaxed. They are from PBE0 with 1/ε∞ of exact exchange, in one snapshot of PET-MAD's zero-point and 300 K vibrations. The channel's edges are HSE06's at r²SCAN's lattice, with the valence edge raised as spin–orbit coupling raises r²SCAN's. The code is our DFT code, but for the channel's lattice and spin–orbit shift and the glass's ε∞, which are VASP's.", "check_against_measurements": {"summary": "This method failed its check, against internal photoemission from one group on 12 channels and photoemission from seven groups on silicon. Between channels, a change in the insulator's conduction edge over the channel's valence edge was 0.68 eV off (root mean square), where 0.5 was allowed and predicting no change gives 0.70. A change of insulator was 0.69 eV off for electrons, against 0.64, and 0.87 for holes, against 0.92. Without silica, both were about twice as far off as predicting no change. Against internal photoemission, the conduction edges of insulators other than silica lay 0.5 eV too low on silicon, on average, and 0.5 eV too high on germanium. Barriers for holes were 0.7 eV too high on average, and Al₂O₃'s and HfO₂'s on silicon 0.9 to 2.3 eV too high. Nine of the alloy channels weren't compared, SiGe among them. The channel's gap, which the barrier for electrons subtracts, is unchecked, as are the density, the permittivity and the bonds.", "properties": {}}, "caveats": ["The potential feels no long-range field, and it sets where the ions near the interface end up, and so the interface's dipole. Melting eight pairs again in r²SCAN moved their mean barriers by up to 0.7 eV, and the standard errors leave that out.", "A stack has a gap if r²SCAN gives it over 0.3 eV at its one k-point. The others are averaged in, and the mean is unsound if they are the majority.", "By our own rule, a cell is partly crystallised if its cations' strongest Bragg peak is over half a perfect crystal's. Glassy ones have 0.15 to 0.4 of it, and some lie between.", "The hybrid's gaps of these glasses can miss those of real films by about 2 eV either way. Silica's is 9.9 eV against a measured 8.9 (Afanas'ev and Stesmans, 2000)."], "this_stack": {"electron_barrier_ev": 1.454, "hole_barrier_ev": 2.611, "r2scan_gap_at_one_k_point_ev": 1.805}, "mean_of_all_stacks": {"electron_barrier_ev": 1.645, "hole_barrier_ev": 2.421, "percent_with_a_gap": 100.0}, "partly_crystallised": false, "strongest_bragg_peak_of_the_cations": 0.142, "mean_atom_of_the_channel_faces": {"bonds_to_insulator_anions": 2.0, "bonds_to_insulator_cations": 0.125, "bonds_along_the_face": 0.0, "share_with_under_four_bonds": 0.0}, "largest_force_left_ev_angstrom": 0.21, "quench_ps": 13.8, "structure_from_learned_potential": {"lattice_angstrom": [[11.336, 0.0, 0.0], [0.0, 11.336, 0.0], [0.0, 0.0, 37.535]], "sites_fractional": [["Ga", 0.9776, 0.0028, 0.3833], ["Ga", 0.2726, 0.2552, 0.3852], ["Ga", 0.0325, 0.5229, 0.3682], ["Ga", 0.2304, 0.7325, 0.3823], ["Ga", 0.5133, 0.0251, 0.3778], ["Ga", 0.7304, 0.2371, 0.378], ["Ga", 0.4768, 0.4751, 0.3772], ["Ga", 0.7843, 0.7665, 0.3762], ["As", 0.1408, 0.3671, 0.3399], ["As", 0.3743, 0.129, 0.3413], ["As", 0.1261, 0.8855, 0.3459], ["As", 0.3738, 0.6287, 0.3422], ["As", 0.6235, 0.3758, 0.3399], ["As", 0.8753, 0.1315, 0.3406], ["As", 0.631, 0.8789, 0.3404], ["As", 0.8796, 0.629, 0.3366], ["Ga", 0.0044, 0.2535, 0.3025], ["Ga", 0.2493, 0.9997, 0.3038], ["Ga", 0.0075, 0.7615, 0.3025], ["Ga", 0.2545, 0.5016, 0.3022], ["Ga", 0.5004, 0.25, 0.3018], ["Ga", 0.7525, 0.003, 0.3019], ["Ga", 0.5018, 0.7514, 0.3032], ["Ga", 0.7487, 0.5003, 0.3014], ["As", 0.125, 0.125, 0.2643], ["As", 0.375, 0.375, 0.2643], ["As", 0.125, 0.625, 0.2643], ["As", 0.375, 0.875, 0.2643], ["As", 0.625, 0.125, 0.2643], ["As", 0.875, 0.375, 0.2643], ["As", 0.625, 0.625, 0.2643], ["As", 0.875, 0.875, 0.2643], ["Ga", 0.0, 0.0, 0.2265], ["Ga", 0.25, 0.25, 0.2265], ["Ga", 0.0, 0.5, 0.2265], ["Ga", 0.25, 0.75, 0.2265], ["Ga", 0.5, 0.0, 0.2265], ["Ga", 0.75, 0.25, 0.2265], ["Ga", 0.5, 0.5, 0.2265], ["Ga", 0.75, 0.75, 0.2265], ["As", 0.125, 0.375, 0.1888], ["As", 0.375, 0.125, 0.1888], ["As", 0.125, 0.875, 0.1888], ["As", 0.375, 0.625, 0.1888], ["As", 0.625, 0.375, 0.1888], ["As", 0.875, 0.125, 0.1888], ["As", 0.625, 0.875, 0.1888], ["As", 0.875, 0.625, 0.1888], ["Ga", 0.0, 0.25, 0.151], ["Ga", 0.25, 0.0, 0.151], ["Ga", 0.0, 0.75, 0.151], ["Ga", 0.25, 0.5, 0.151], ["Ga", 0.5, 0.25, 0.151], ["Ga", 0.75, 0.0, 0.151], ["Ga", 0.5, 0.75, 0.151], ["Ga", 0.75, 0.5, 0.151], ["As", 0.125, 0.125, 0.1133], ["As", 0.375, 0.375, 0.1133], ["As", 0.125, 0.625, 0.1133], ["As", 0.375, 0.875, 0.1133], ["As", 0.625, 0.125, 0.1133], ["As", 0.875, 0.375, 0.1133], ["As", 0.625, 0.625, 0.1133], ["As", 0.875, 0.875, 0.1133], ["Ga", 0.9963, 0.0012, 0.0746], ["Ga", 0.2534, 0.2503, 0.0756], ["Ga", 0.9929, 0.5042, 0.0758], ["Ga", 0.2501, 0.7504, 0.0751], ["Ga", 0.5079, 0.9954, 0.0743], ["Ga", 0.7433, 0.2558, 0.073], ["Ga", 0.4986, 0.4971, 0.0735], ["Ga", 0.7547, 0.7512, 0.0726], ["As", 0.1265, 0.3844, 0.041], ["As", 0.3841, 0.1244, 0.0381], ["As", 0.1176, 0.8682, 0.0376], ["As", 0.3763, 0.6281, 0.036], ["As", 0.6106, 0.3705, 0.0311], ["As", 0.8744, 0.1349, 0.0355], ["As", 0.6389, 0.8818, 0.0322], ["As", 0.8713, 0.6181, 0.033], ["Ga", 0.0259, 0.2506, 0.0019], ["Ga", 0.2399, 0.0126, 0.0063], ["Ga", 0.0175, 0.722, 0.9954], ["Ga", 0.2325, 0.514, 0.0007], ["Ga", 0.5015, 0.2167, 0.9894], ["Ga", 0.7492, 0.0306, 0.9905], ["Ga", 0.5164, 0.7406, 0.999], ["Ga", 0.718, 0.5163, 0.994], ["O", 0.1202, 0.6399, 0.5046], ["O", 0.8576, 0.9255, 0.8609], ["O", 0.1178, 0.9453, 0.4874], ["O", 0.3521, 0.5219, 0.4986], ["O", 0.5324, 0.7337, 0.4832], ["O", 0.7121, 0.2429, 0.7564], ["Al", 0.5262, 0.6728, 0.611], ["Ca", 0.6758, 0.8924, 0.8406], ["Ca", 0.1524, 0.5419, 0.6844], ["Al", 0.8653, 0.9172, 0.6895], ["O", 0.5583, 0.0332, 0.5446], ["O", 0.4509, 0.7332, 0.5747], ["O", 0.0941, 0.0526, 0.9022], ["Ca", 0.4181, 0.3513, 0.617], ["Ca", 0.5559, 0.1147, 0.7669], ["O", 0.6662, 0.652, 0.7187], ["Al", 0.425, 0.8264, 0.8718], ["O", 0.5219, 0.5194, 0.619], ["Ca", 0.6981, 0.4535, 0.5969], ["Ca", 0.1713, 0.1213, 0.7825], ["Ca", 0.56, 0.5249, 0.6792], ["Ca", 0.2889, 0.9761, 0.4381], ["Ca", 0.9013, 0.0895, 0.8905], ["O", 0.407, 0.6793, 0.8919], ["Ca", 0.8326, 0.27, 0.8157], ["O", 0.8816, 0.8781, 0.399], ["O", 0.1531, 0.9661, 0.8295], ["Ca", 0.5136, 0.6117, 0.8402], ["O", 0.6812, 0.6814, 0.5984], ["O", 0.9701, 0.7983, 0.9558], ["O", 0.563, 0.9696, 0.6264], ["O", 0.794, 0.0545, 0.6888], ["Ca", 0.1292, 0.8781, 0.6258], ["Al", 0.8802, 0.3733, 0.6604], ["O", 0.0019, 0.7405, 0.5891], ["Ca", 0.4932, 0.647, 0.751], ["Ca", 0.2138, 0.218, 0.9424], ["O", 0.819, 0.2705, 0.878], ["O", 0.8011, 0.0464, 0.5918], ["Ca", 0.0605, 0.8051, 0.5356], ["O", 0.5277, 0.0681, 0.7071], ["O", 0.5596, 0.8827, 0.8887], ["Ca", 0.0438, 0.5621, 0.4502], ["O", 0.7376, 0.0005, 0.4738], ["Ca", 0.8714, 0.4438, 0.5038], ["O", 0.7605, 0.437, 0.6841], ["Ca", 0.5002, 0.6089, 0.5299], ["O", 0.7724, 0.2736, 0.5165], ["O", 0.9784, 0.0751, 0.4275], ["O", 0.2577, 0.136, 0.5164], ["O", 0.1402, 0.6281, 0.9751], ["Ca", 0.9367, 0.9169, 0.4632], ["Ca", 0.1747, 0.1415, 0.5743], ["Ca", 0.8177, 0.0352, 0.5332], ["Ca", 0.7293, 0.876, 0.6114], ["O", 0.6319, 0.1233, 0.3972], ["Ca", 0.815, 0.0621, 0.7517], ["O", 0.3735, 0.3723, 0.3998], ["O", 0.1752, 0.6695, 0.8004], ["O", 0.2122, 0.4723, 0.8904], ["Ca", 0.4285, 0.0958, 0.6496], ["Ca", 0.5017, 0.7302, 0.4233], ["O", 0.3107, 0.937, 0.6648], ["O", 0.6352, 0.6066, 0.7937], ["O", 0.5444, 0.2925, 0.4899], ["O", 0.2964, 0.7747, 0.425], ["O", 0.3654, 0.1459, 0.7646], ["O", 0.8861, 0.7346, 0.802], ["O", 0.8463, 0.0482, 0.95], ["O", 0.1506, 0.2518, 0.7347], ["O", 0.1194, 0.6261, 0.3958], ["Ca", 0.5905, 0.7152, 0.9216], ["Ca", 0.2952, 0.7152, 0.4844], ["O", 0.4875, 0.4588, 0.7313], ["O", 0.549, 0.53, 0.4178], ["Ca", 0.8323, 0.681, 0.5605], ["O", 0.0504, 0.3685, 0.4778], ["O", 0.104, 0.1207, 0.6313], ["O", 0.5766, 0.3246, 0.5649], ["O", 0.0044, 0.2971, 0.9547], ["Ca", 0.3686, 0.4824, 0.919], ["Ca", 0.2634, 0.837, 0.7971], ["O", 0.8308, 0.3036, 0.6207], ["Ca", 0.1255, 0.3132, 0.6388], ["O", 0.6825, 0.9597, 0.784], ["O", 0.2808, 0.382, 0.6668], ["Ca", 0.9248, 0.2856, 0.5658], ["Al", 0.1704, 0.9454, 0.8763], ["O", 0.884, 0.4908, 0.5631], ["Ca", 0.5451, 0.9295, 0.4947], ["O", 0.1259, 0.798, 0.8877], ["Ca", 0.9672, 0.9145, 0.8108], ["O", 0.2563, 0.9618, 0.9603], ["Ca", 0.0994, 0.1019, 0.6945], ["O", 0.8781, 0.4424, 0.7872], ["O", 0.3721, 0.1606, 0.5933], ["Al", 0.2364, 0.9814, 0.5169], ["Ca", 0.4397, 0.1903, 0.5362], ["Ca", 0.9344, 0.773, 0.8982], ["O", 0.49, 0.947, 0.4209], ["O", 0.7824, 0.2993, 0.4205], ["O", 0.9535, 0.4569, 0.4044], ["Ca", 0.1432, 0.6202, 0.8585], ["O", 0.703, 0.7396, 0.4181], ["O", 0.9953, 0.131, 0.5362], ["Ca", 0.6958, 0.1945, 0.4634], ["Ca", 0.6672, 0.2125, 0.6917], ["Ca", 0.7627, 0.5043, 0.4156], ["O", 0.1709, 0.9576, 0.7469], ["O", 0.9918, 0.4804, 0.6502], ["O", 0.6318, 0.1304, 0.9725], ["Ca", 0.9681, 0.308, 0.7439], ["Ca", 0.6903, 0.4549, 0.752], ["O", 0.9567, 0.2606, 0.6836], ["O", 0.6693, 0.6021, 0.8753], ["O", 0.1243, 0.3655, 0.5779], ["Ca", 0.802, 0.2507, 0.9503], ["Ca", 0.0733, 0.4785, 0.9326], ["Ca", 0.7304, 0.7033, 0.4801], ["Ca", 0.0104, 0.603, 0.7767], ["O", 0.7739, 0.4436, 0.9542], ["Ca", 0.4269, 0.9297, 0.5807], ["O", 0.2124, 0.9328, 0.5614], ["Ca", 0.9937, 0.2791, 0.4212], ["O", 0.4123, 0.2062, 0.9486], ["O", 0.323, 0.9291, 0.8878], ["Ca", 0.7959, 0.4642, 0.8976], ["O", 0.9501, 0.5788, 0.8813], ["O", 0.5545, 0.2539, 0.6461], ["O", 0.0122, 0.6227, 0.7188], ["O", 0.6142, 0.6285, 0.9761], ["Ca", 0.7011, 0.9503, 0.42], ["Ca", 0.0384, 0.5459, 0.5955], ["Ca", 0.2605, 0.7783, 0.9381], ["O", 0.7775, 0.8175, 0.6665], ["Ca", 0.0861, 0.8119, 0.716], ["O", 0.6697, 0.5083, 0.5189], ["Ca", 0.0913, 0.1648, 0.4857], ["O", 0.208, 0.7201, 0.6676], ["Ca", 0.7459, 0.7729, 0.7624], ["Al", 0.3466, 0.7859, 0.6748], ["O", 0.8909, 0.879, 0.7341], ["Ca", 0.0382, 0.9844, 0.9576], ["Ca", 0.1785, 0.4532, 0.5196], ["Ca", 0.9032, 0.1141, 0.6379], ["O", 0.3509, 0.9137, 0.494], ["Ca", 0.4399, 0.4169, 0.4566], ["Ca", 0.3409, 0.3123, 0.7255], ["O", 0.1318, 0.1306, 0.9908], ["Ca", 0.5901, 0.8837, 0.6828], ["O", 0.0072, 0.9319, 0.6712], ["O", 0.9552, 0.1478, 0.7856], ["Ca", 0.448, 0.999, 0.9356], ["O", 0.8546, 0.5755, 0.4623], ["O", 0.4766, 0.7297, 0.6533], ["O", 0.4003, 0.7933, 0.72], ["O", 0.4552, 0.8069, 0.9586], ["Al", 0.6385, 0.3548, 0.523], ["Ca", 0.8042, 0.5883, 0.8292], ["O", 0.8618, 0.8193, 0.5161], ["Ca", 0.6278, 0.1463, 0.5963], ["O", 0.4415, 0.7953, 0.8258], ["Ca", 0.3532, 0.988, 0.7257], ["Ca", 0.8401, 0.632, 0.6862], ["O", 0.2096, 0.1764, 0.4223], ["O", 0.2563, 0.42, 0.9618]]}, "structure_after_r2scan": {"lattice_angstrom": [[11.336, 0.0, 0.0], [0.0, 11.336, 0.0], [0.0, 0.0, 37.535]], "sites_fractional": [["Ga", 0.9746, 0.0022, 0.3832], ["Ga", 0.2661, 0.2493, 0.3852], ["Ga", 0.026, 0.5221, 0.3699], ["Ga", 0.2273, 0.7258, 0.3827], ["Ga", 0.5104, 0.0236, 0.378], ["Ga", 0.7249, 0.2381, 0.3795], ["Ga", 0.4709, 0.4701, 0.378], ["Ga", 0.7855, 0.7642, 0.3742], ["As", 0.1356, 0.3663, 0.3412], ["As", 0.372, 0.1268, 0.3411], ["As", 0.125, 0.8836, 0.3465], ["As", 0.3715, 0.6255, 0.3423], ["As", 0.6209, 0.3757, 0.3403], ["As", 0.8715, 0.1326, 0.3413], ["As", 0.6296, 0.8786, 0.3399], ["As", 0.8807, 0.6272, 0.3354], ["Ga", 0.0026, 0.2523, 0.3027], ["Ga", 0.2479, 0.9975, 0.3037], ["Ga", 0.008, 0.7614, 0.3023], ["Ga", 0.2518, 0.4988, 0.3026], ["Ga", 0.4993, 0.2487, 0.302], ["Ga", 0.7517, 0.0029, 0.3018], ["Ga", 0.5001, 0.7496, 0.3032], ["Ga", 0.7474, 0.4986, 0.3014], ["As", 0.125, 0.125, 0.2643], ["As", 0.375, 0.375, 0.2643], ["As", 0.125, 0.625, 0.2643], ["As", 0.375, 0.875, 0.2643], ["As", 0.625, 0.125, 0.2643], ["As", 0.875, 0.375, 0.2643], ["As", 0.625, 0.625, 0.2643], ["As", 0.875, 0.875, 0.2643], ["Ga", 0.0, 0.0, 0.2265], ["Ga", 0.25, 0.25, 0.2265], ["Ga", 0.0, 0.5, 0.2265], ["Ga", 0.25, 0.75, 0.2265], ["Ga", 0.5, 0.0, 0.2265], ["Ga", 0.75, 0.25, 0.2265], ["Ga", 0.5, 0.5, 0.2265], ["Ga", 0.75, 0.75, 0.2265], ["As", 0.125, 0.375, 0.1888], ["As", 0.375, 0.125, 0.1888], ["As", 0.125, 0.875, 0.1888], ["As", 0.375, 0.625, 0.1888], ["As", 0.625, 0.375, 0.1888], ["As", 0.875, 0.125, 0.1888], ["As", 0.625, 0.875, 0.1888], ["As", 0.875, 0.625, 0.1888], ["Ga", 0.0, 0.25, 0.151], ["Ga", 0.25, 0.0, 0.151], ["Ga", 0.0, 0.75, 0.151], ["Ga", 0.25, 0.5, 0.151], ["Ga", 0.5, 0.25, 0.151], ["Ga", 0.75, 0.0, 0.151], ["Ga", 0.5, 0.75, 0.151], ["Ga", 0.75, 0.5, 0.151], ["As", 0.125, 0.125, 0.1133], ["As", 0.375, 0.375, 0.1133], ["As", 0.125, 0.625, 0.1133], ["As", 0.375, 0.875, 0.1133], ["As", 0.625, 0.125, 0.1133], ["As", 0.875, 0.375, 0.1133], ["As", 0.625, 0.625, 0.1133], ["As", 0.875, 0.875, 0.1133], ["Ga", 0.9964, 0.0007, 0.0745], ["Ga", 0.2521, 0.2506, 0.0758], ["Ga", 0.9927, 0.5023, 0.076], ["Ga", 0.2503, 0.75, 0.0757], ["Ga", 0.5079, 0.9953, 0.0746], ["Ga", 0.7432, 0.2552, 0.0735], ["Ga", 0.4991, 0.4967, 0.074], ["Ga", 0.7562, 0.7485, 0.0729], ["As", 0.1237, 0.381, 0.0416], ["As", 0.3808, 0.1228, 0.0388], ["As", 0.1162, 0.8635, 0.0379], ["As", 0.3777, 0.6295, 0.0377], ["As", 0.6078, 0.3666, 0.0321], ["As", 0.8732, 0.1341, 0.0363], ["As", 0.6402, 0.8815, 0.034], ["As", 0.8691, 0.6118, 0.0334], ["Ga", 0.0253, 0.2456, 0.0017], ["Ga", 0.2387, 0.0083, 0.007], ["Ga", 0.0175, 0.7126, 0.9964], ["Ga", 0.2347, 0.514, 0.0037], ["Ga", 0.4974, 0.2131, 0.9904], ["Ga", 0.7449, 0.0289, 0.9925], ["Ga", 0.5196, 0.7405, 0.001], ["Ga", 0.7133, 0.5104, 0.9944], ["O", 0.1198, 0.6327, 0.503], ["O", 0.8712, 0.9058, 0.8664], ["O", 0.114, 0.9393, 0.4858], ["O", 0.3484, 0.508, 0.4967], ["O", 0.5389, 0.7286, 0.4821], ["O", 0.6949, 0.2069, 0.76], ["Al", 0.508, 0.6495, 0.6077], ["Ca", 0.6956, 0.8538, 0.8476], ["Ca", 0.1392, 0.5332, 0.6831], ["Al", 0.8561, 0.8967, 0.6887], ["O", 0.5449, 0.0102, 0.5454], ["O", 0.4303, 0.6989, 0.5701], ["O", 0.0929, 0.0407, 0.9055], ["Ca", 0.3927, 0.3352, 0.6187], ["Ca", 0.5516, 0.0691, 0.7766], ["O", 0.6511, 0.6541, 0.7188], ["Al", 0.4265, 0.8329, 0.8718], ["O", 0.5142, 0.498, 0.6195], ["Ca", 0.6873, 0.4468, 0.59], ["Ca", 0.1715, 0.0908, 0.7809], ["Ca", 0.5523, 0.4449, 0.677], ["Ca", 0.2862, 0.9683, 0.4369], ["Ca", 0.9017, 0.0772, 0.8922], ["O", 0.4036, 0.6883, 0.8918], ["Ca", 0.8325, 0.2447, 0.8153], ["O", 0.8821, 0.8739, 0.3987], ["O", 0.1416, 0.9506, 0.8322], ["Ca", 0.5012, 0.609, 0.8418], ["O", 0.6621, 0.6698, 0.5934], ["O", 0.9615, 0.79, 0.9582], ["O", 0.5507, 0.9622, 0.6262], ["O", 0.7964, 0.039, 0.6894], ["Ca", 0.1017, 0.849, 0.6229], ["Al", 0.8608, 0.3614, 0.6607], ["O", 0.9955, 0.7253, 0.587], ["Ca", 0.4837, 0.6121, 0.7475], ["Ca", 0.2104, 0.1712, 0.9392], ["O", 0.8178, 0.2611, 0.8792], ["O", 0.7944, 0.0264, 0.5922], ["Ca", 0.0584, 0.7926, 0.5336], ["O", 0.5491, 0.9933, 0.7193], ["O", 0.5618, 0.8811, 0.8906], ["Ca", 0.03, 0.5599, 0.452], ["O", 0.7337, 0.9806, 0.4726], ["Ca", 0.8519, 0.428, 0.5035], ["O", 0.7498, 0.4184, 0.6891], ["Ca", 0.503, 0.5941, 0.5253], ["O", 0.7634, 0.2467, 0.5185], ["O", 0.9683, 0.0768, 0.4276], ["O", 0.2501, 0.1256, 0.5166], ["O", 0.1426, 0.6238, 0.9771], ["Ca", 0.9384, 0.9163, 0.4614], ["Ca", 0.1641, 0.1286, 0.5745], ["Ca", 0.8207, 0.0215, 0.5334], ["Ca", 0.7113, 0.8596, 0.6123], ["O", 0.6277, 0.122, 0.3983], ["Ca", 0.8121, 0.0383, 0.7526], ["O", 0.369, 0.3645, 0.3996], ["O", 0.1728, 0.6356, 0.8082], ["O", 0.2374, 0.4336, 0.8941], ["Ca", 0.4087, 0.0691, 0.6479], ["Ca", 0.5004, 0.7227, 0.4221], ["O", 0.2869, 0.9298, 0.6713], ["O", 0.6155, 0.5753, 0.7938], ["O", 0.535, 0.2651, 0.4909], ["O", 0.2971, 0.7685, 0.4248], ["O", 0.3665, 0.1143, 0.7639], ["O", 0.8735, 0.7112, 0.8049], ["O", 0.8397, 0.0424, 0.9517], ["O", 0.1542, 0.2052, 0.7284], ["O", 0.1148, 0.6229, 0.3978], ["Ca", 0.5826, 0.7071, 0.9226], ["Ca", 0.2948, 0.7037, 0.4832], ["O", 0.4856, 0.4242, 0.7317], ["O", 0.5407, 0.5222, 0.4195], ["Ca", 0.8272, 0.6719, 0.5584], ["O", 0.0388, 0.3636, 0.4783], ["O", 0.0919, 0.106, 0.63], ["O", 0.5644, 0.2933, 0.5672], ["O", 0.9967, 0.2872, 0.955], ["Ca", 0.3872, 0.4057, 0.9268], ["Ca", 0.2487, 0.811, 0.8029], ["O", 0.8082, 0.295, 0.6206], ["Ca", 0.1061, 0.2989, 0.6417], ["O", 0.7089, 0.9397, 0.7942], ["O", 0.2618, 0.3812, 0.6661], ["Ca", 0.9184, 0.2749, 0.5665], ["Al", 0.1702, 0.9357, 0.8785], ["O", 0.8809, 0.4803, 0.5615], ["Ca", 0.537, 0.925, 0.4921], ["O", 0.1395, 0.7868, 0.8919], ["Ca", 0.9562, 0.8981, 0.8129], ["O", 0.2643, 0.9689, 0.9602], ["Ca", 0.1214, 0.0577, 0.6878], ["O", 0.8668, 0.417, 0.7873], ["O", 0.36, 0.1494, 0.5953], ["Al", 0.2309, 0.9714, 0.5158], ["Ca", 0.4273, 0.1696, 0.5379], ["Ca", 0.9486, 0.7503, 0.9006], ["O", 0.4882, 0.9432, 0.4209], ["O", 0.7741, 0.2988, 0.4228], ["O", 0.9407, 0.4605, 0.4057], ["Ca", 0.1697, 0.5952, 0.8665], ["O", 0.7021, 0.7319, 0.4153], ["O", 0.9923, 0.123, 0.5362], ["Ca", 0.6919, 0.1786, 0.4629], ["Ca", 0.6394, 0.1551, 0.6988], ["Ca", 0.7503, 0.5074, 0.4175], ["O", 0.1739, 0.9115, 0.7533], ["O", 0.9686, 0.4744, 0.6509], ["O", 0.6236, 0.1221, 0.9739], ["Ca", 0.9785, 0.2771, 0.7397], ["Ca", 0.6801, 0.4131, 0.753], ["O", 0.9484, 0.2523, 0.681], ["O", 0.6756, 0.6088, 0.8744], ["O", 0.1152, 0.3518, 0.5801], ["Ca", 0.7957, 0.244, 0.9483], ["Ca", 0.0925, 0.4562, 0.9352], ["Ca", 0.7367, 0.7292, 0.4764], ["Ca", 0.0084, 0.5794, 0.7817], ["O", 0.7528, 0.4339, 0.9535], ["Ca", 0.4166, 0.895, 0.5787], ["O", 0.2077, 0.9189, 0.5599], ["Ca", 0.9836, 0.2804, 0.4205], ["O", 0.4161, 0.212, 0.9472], ["O", 0.326, 0.938, 0.8877], ["Ca", 0.8095, 0.4616, 0.8989], ["O", 0.9787, 0.556, 0.8916], ["O", 0.4941, 0.2437, 0.6663], ["O", 0.0107, 0.6021, 0.7231], ["O", 0.6141, 0.6279, 0.9783], ["Ca", 0.7006, 0.9463, 0.417], ["Ca", 0.0293, 0.5318, 0.5965], ["Ca", 0.2723, 0.7738, 0.9397], ["O", 0.7719, 0.7953, 0.6651], ["Ca", 0.0749, 0.7912, 0.7173], ["O", 0.6578, 0.4725, 0.5253], ["Ca", 0.0877, 0.1601, 0.4848], ["O", 0.1872, 0.7096, 0.6624], ["Ca", 0.7343, 0.76, 0.7651], ["Al", 0.3261, 0.7722, 0.6713], ["O", 0.8786, 0.852, 0.7332], ["Ca", 0.0256, 0.9723, 0.9608], ["Ca", 0.1728, 0.4478, 0.5191], ["Ca", 0.8924, 0.1028, 0.6394], ["O", 0.3453, 0.9029, 0.4932], ["Ca", 0.4349, 0.396, 0.4564], ["Ca", 0.3447, 0.2818, 0.7198], ["O", 0.1254, 0.1209, 0.9917], ["Ca", 0.5794, 0.8198, 0.6865], ["O", 0.9992, 0.9088, 0.6712], ["O", 0.9564, 0.1279, 0.7838], ["Ca", 0.4609, 0.996, 0.9363], ["O", 0.8396, 0.5744, 0.4666], ["O", 0.4487, 0.7335, 0.6439], ["O", 0.3868, 0.7525, 0.7145], ["O", 0.4607, 0.8094, 0.9609], ["Al", 0.6265, 0.3211, 0.5252], ["Ca", 0.7803, 0.5586, 0.8248], ["O", 0.8663, 0.8177, 0.5163], ["Ca", 0.6199, 0.1181, 0.5936], ["O", 0.44, 0.7953, 0.8262], ["Ca", 0.3569, 0.9473, 0.73], ["Ca", 0.8284, 0.6144, 0.6906], ["O", 0.2066, 0.1694, 0.4228], ["O", 0.2637, 0.4105, 0.9684]]}, "definitions": "The barrier for holes is the channel's valence edge less the insulator's, and that for electrons is the insulator's conduction edge less the channel's. By our own rule, the glass's valence edge passes over one filled level for every 20 anions, which in oxides usually puts it 0.2 to 0.7 eV under the highest, and with nitrogen can put it further. Its conduction edge passes over up to as many empty levels that are spread over fewer than ten atoms.", "run_times": ["r²SCAN and HSE06 on the channel's crystal in our DFT code (8 atoms): 46 s on 16 vCPUs (Intel Xeon).", "melt, quench and vibrations of the glass with PET-MAD, 6 runs (113 atoms): 914 to 3,038 s each on 4 vCPUs (AMD EPYC, Intel Xeon).", "r²SCAN relaxation of the glass in our DFT code, 6 runs (113 atoms): 83 to 1,224 s each on 16 vCPUs (AMD EPYC, Intel Xeon).", "levels of the glass in our DFT code, once with HSE06 and twice with dielectric-dependent PBE0, 6 runs (113 atoms): 298 to 519 s each on 16 vCPUs (AMD EPYC, Intel Xeon).", "melt and quench of the insulator on the channel with PET-MAD, 10 runs (254 atoms): 912 to 3,707 s each on 16 vCPUs (AMD EPYC).", "r²SCAN relaxation of the stack in our DFT code, 10 runs (254 atoms): 466 to 1,104 s each on 16 vCPUs (AMD EPYC, Intel Xeon)."]}